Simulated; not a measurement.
{"formula": "Ca2SiO4", "space_group": "P2_1/c", "property": "effective masses", "method": {"name": "r²SCAN without spin–orbit coupling or phonons, as the bare bands' conductivity masses, averaged over each edge's carriers at 300 K", "program": "The DFT code and BoltzTraP2 26.3.1", "known_error": "We have no test on bands as narrow as its holes', whose masses depend strongly on the functional, and whose real carriers often hop as small polarons, while in our tests the electrons' masses of 12 semiconductors were 8% off HSE06's."}, "notes": ["A carrier's mass is the harmonic mean over directions.", "The distance to the next band is the least at one k-point, among the states within 0.1 eV of the edge.", "The remaining notes are on the crystal's structure and ground state.", "A crystal with this formula and space group has been made, but this one began from another, predicted structure, and needn't have the same arrangement of atoms.", "The gap in r²SCAN is typically 20 to 30% too narrow, by our tests."], "structure": {"cell": {"a": 5.721, "b": 8.221, "c": 9.109, "beta": 118.4}, "sites": [["Ca", "4e", 0.0832, 0.1573, 0.3729], ["Ca", "4e", 0.3524, 0.0124, 0.1357], ["Si", "4e", 0.2573, 0.694, 0.9625], ["O", "4e", 0.0152, 0.6802, 0.4344], ["O", "4e", 0.1691, 0.6037, 0.7863], ["O", "4e", 0.2877, 0.5611, 0.1034], ["O", "4e", 0.4759, 0.1936, 0.9771]], "relaxed_in": "r²SCAN", "starting_structure": "a calculated one from the Materials Project"}, "values": {"electron_mass_mₑ": 0.5, "electron_masses_by_direction_mₑ": {"at 14° from the normal to the ab plane": 0.49, "across that direction": 0.51}, "electron_density_of_states_mass_mₑ": 0.49, "effective_density_of_conduction_states_at_300_K_per_cm3": 8.7e+18, "conduction_bottom_at": "Γ", "distance_to_the_next_conduction_band_eV": 1.02, "hole_mass_mₑ": 13, "hole_masses_by_direction_mₑ": {"at 18° from a": 8.5, "along b": 16, "at 18° from the normal to the ab plane": 17}, "hole_density_of_states_mass_mₑ": 20, "effective_density_of_valence_states_at_300_K_per_cm3": 2.3e+21, "valence_top_at": "Γ", "distance_to_the_next_valence_band_eV": 0.0}, "ground_state": {"method": "r²SCAN", "program": "dft", "energy_above_hull_meV_per_atom": 7, "magnetic_order": "none"}, "notes_on_the_results": {"notes": ["The remaining notes are on the crystal's structure and ground state.", "The crystal lies 7 meV per atom above another structure of this formula, a measured one (COD 9014595) in space group Pnma."]}, "run_times": {"this_property": ["r²SCAN single point with band energies, 5 runs (28 atoms, 24 k-points): from 17 s (bands at 52 k-points) to 49 s (bands at 277 k-points) on 16 vCPUs (AMD EPYC), summing to 2.9 min.", "r²SCAN single point with band energies (28 atoms, 24 k-points, bands at 1 k-point): 22 s on 4 vCPUs (AMD EPYC).", "BoltzTraP2, band interpolation and Boltzmann transport (28 atoms, 11 bands, 503 irreducible k-points): 6 s on 4 vCPUs (AMD EPYC).", "Together these used 49 vCPU-minutes."]}}